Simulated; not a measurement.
{"formula": "Mn2Fe", "space_group": "Cmcm", "property": "orbital make-up of the electronic states", "method": {"name": "r²SCAN, with Löwdin's projections of the states", "program": "our DFT code", "known_error": "In our tests on 61 crystals, our DFT code and VASP agreed within 0.05 eV on a centre and 1 point on a share nine times in ten, but another choice of orbitals often changes a share by 10 to 60% of itself, and typically moves a centre by 0.1 eV, or by 0.3 for an early metal's d and 0.7 for a metal's p."}, "notes": ["Our DFT code projects the states on free atoms' orbitals, made orthogonal by Löwdin's method, and our own script averages over energy, so counts and shares are approximate.", "A shell's centre is the mean energy of the middle 80% of its filled states, over all its element's atoms, and its marks are the means around their 10% and 90% points. Its count includes its share of the bonds, so a formally empty shell has one too.", "Energies are from the Fermi level, and states are counted down to −12 eV. A shell may have gaps between its marks, so its centre is a mean and needn't be a level. Weight in a distant band can pull a mark far out, and the centre too.", "Densities of states are of both spins, and are converged to about 5%, except beside narrow peaks and in dips. Those at the Fermi level are averaged over about 0.1 eV, so beside a steep edge they take in its tail.", "The rest of the states lies in shells that aren't named, such as most elements' outer s, or in no orbital, as between the atoms. Most metals' empty p shells aren't projected on, so their neighbours' counts and shares take in part of that weight.", "The remaining notes are on the crystal's structure and ground state.", "r²SCAN puts the magnetic metals Cr, Fe and Co too low in energy beside many of their compounds, so one that has been made can seem unstable, most of all where that element is among its competing phases.", "r²SCAN can give a metal moments that are too large, or that the real one lacks, and can choose the wrong order.", "r²SCAN's large moments on Mn made several metals' volumes over 5% too large in our tests."], "caution": "The crystal's structure or ground state is in some doubt; see the notes after the results.", "structure": {"cell": {"a": 2.682, "b": 13.938, "c": 4.349}, "sites": [["Mn", "4c", 0, 0.0603, 0.25], ["Mn", "4c", 0, 0.388, 0.25], ["Fe", "4c", 0, 0.7309, 0.25]], "relaxed_in": "r²SCAN", "starting_structure": "a calculated one from the Alexandria database"}, "values": {"filled_shells": {"Mn 3d": {"electrons_per_atom": 5.6, "centre_eV": -3.19, "lower_mark_eV": -4.7, "upper_mark_eV": -1.2}, "Fe 3d": {"electrons_per_atom": 6.7, "centre_eV": -2.81, "lower_mark_eV": -4.7, "upper_mark_eV": -0.9}}, "states_at_the_fermi_level_per_eV_per_atom": 0.65, "mean_states_per_eV_per_atom_in_ranges_from_the_fermi_level": {"−1.5 to 0 eV": 0.77, "−0.3 to 0 eV": 0.69, "0 to 0.3 eV": 0.74, "0 to 1.5 eV": 1.16}, "shares_at_the_fermi_level_percent": {"Mn 3d": 53, "Fe 3d": 24, "the rest": 23}, "states_at_the_fermi_level_per_eV_per_atom_of_its_element": {"Mn 3d": 0.52, "Fe 3d": 0.47}}, "ground_state": {"method": "r²SCAN", "program": "our DFT code", "energy_above_hull_meV_per_atom": 100, "magnetic_order": "ferrimagnetic"}, "notes_on_the_results": {"notes": ["Within 1.5 eV of the Fermi level the density of states, per eV and atom and averaged over about 0.1 eV, is highest (1.54) at +0.75 eV. Within 1.5 eV of the Fermi level it is lowest (0.62) at −0.05 eV.", "The remaining notes are on the crystal's structure and ground state.", "Another structure of this formula, one from Alexandria in space group I4/mmm, lies 50 meV per atom below the crystal."]}, "run_times": {"this_property": ["Our DFT code, r²SCAN single point with density of states (6 atoms, 1,352 k-points, 9,375-point k-mesh for the density of states, spin-polarised): 44 s on 16 vCPUs (AMD EPYC)."]}}